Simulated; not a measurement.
{"formula": "SnSe", "space_group": "Pnma", "property": "the cohesive energy", "method": {"name": "diffusion Monte Carlo on cohesion, starting from the crystal as relaxed in r²SCAN+rVV10", "program": "QMCPACK 4.4.0; Quantum ESPRESSO 7.5", "as_run": ["QMCPACK calculated the energy by diffusion Monte Carlo, with the nodes of LDA's orbitals, for the structure that r²SCAN+rVV10 relaxed, and moved no atom."], "by_quantity": ["cohesive energy: diffusion Monte Carlo"], "in_general": "Fixed-node diffusion Monte Carlo on LDA's orbitals with ccECP pseudopotentials, extrapolated from two supercells and two time steps, without vibrations or spin–orbit coupling. In our tests this set-up missed twelve simple crystals' measurements without zero-point energy (Goldzak et al., 2022) by 0.05 eV per atom on average and 0.12 at most. r²SCAN's average was 0.06. This set-up missed some compounds of Ti or later groups' metals by up to 0.8. Quantum ESPRESSO gives the crystal's orbitals and size corrections, and QMCPACK its energy. The free atoms are QMCPACK's on PySCF's orbitals, or PySCF's alone for H, Li, Be, Na and Mg. Our own scripts extrapolate the energies.", "caveats": ["In our tests, compounds of Ga, Ge, In, Sn, Pb and Bi, whose pseudopotentials have the outer d shell in the core, were bound from 0.5 eV too strongly to 1.2 too weakly for each such atom, so the cohesive energy of SnSe may be off by up to 0.60 eV per atom, beyond its error.", "Spin–orbit coupling, which is left out, lowers the free atoms by about 0.21 eV per atom, by measured or calculated levels, so the cohesive energy of SnSe is too high by up to about that much, here and in a functional alike.", "The error is that of the walks' statistics and of the extrapolation from two supercells to an endless crystal, with an allowance for the fixed nodes and the pseudopotentials. That allowance, 0.06 eV per atom, mostly cancels between two forms of one formula. But a run scatters by about 0.02, or about its statistical error where that is larger, and such scatter doesn't cancel."]}, "notes": ["QMCPACK calculated the energy by diffusion Monte Carlo, with the nodes of LDA's orbitals, for the structure that r²SCAN+rVV10 relaxed, and moved no atom.", "The error is that of the walks' statistics and of the extrapolation from two supercells to an endless crystal, with an allowance for the fixed nodes and the pseudopotentials. That allowance, 0.06 eV per atom, mostly cancels between two forms of one formula. But a run scatters by about 0.02, or about its statistical error where that is larger, and such scatter doesn't cancel. The statistical error is a chosen aim, which longer walks would lower."], "values": {"cohesive_energy_by_diffusion_Monte_Carlo_in_eV_per_atom": 3.44, "correction_by_diffusion_Monte_Carlo_to_the_cohesive_energy_in_eV_per_atom": null}, "structure": {"cell": {"a": 11.528, "b": 4.121, "c": 4.576}, "sites": [["Sn", "4c", 0.1179, 0.25, 0.1161], ["Se", "4c", 0.3536, 0.25, 0.0145]], "relaxed_in": "r²SCAN+rVV10", "starting_structure": "a calculated one from the Materials Project"}, "notes_on_the_results": {"notes": ["Cohesive energy by diffusion Monte Carlo: 3.44 ± 0.07 eV per atom, from free atoms with the same pseudopotentials, without zero-point motion.", "r²SCAN+rVV10 itself gives 3.56 eV per atom. The difference, −0.12, doesn't count as a correction, since this set-up may have a larger error for such a compound.", "The walks were in supercells of 16 and 48 atoms at a time step of 0.025 Ha⁻¹, and in the smaller at 0.05 too. Their cohesive energies were first corrected in LDA, by +0.008 and −0.071 eV per atom for their k-points, and by −0.337 and −0.112 for their size, after Kwee, Zhang and Krakauer (2008). The extrapolation to an endless crystal then changes the larger's by −0.006, and that to no time step by +0.025. The walks' statistics alone give an error of 0.022. In our tests, compounds of Ga, Ge, In, Sn, Pb and Bi, whose pseudopotentials have the outer d shell in the core, were bound from 0.5 eV too strongly to 1.2 too weakly for each such atom, so the cohesive energy of SnSe may be off by up to 0.60 eV per atom, beyond its error. Spin–orbit coupling, which is left out, lowers the free atoms by about 0.21 eV per atom, by measured or calculated levels, so the cohesive energy of SnSe is too high by up to about that much, here and in a functional alike."], "on_the_method": {"uncertainty_of_the_calculation": {"cohesive energy": "0.07 eV per atom"}}}, "run_times": {"this_calculation": ["Quantum ESPRESSO, LDA ground states without and with the KZK finite-size correction (8 atoms, 48 k-points, 120 Ry cutoff): 2.8 min on 16 vCPUs (AMD EPYC)."]}}